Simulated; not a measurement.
{"formula": "Nb3VMn8", "space_group": "P1", "property": "plasma frequency and Fermi velocity", "method": {"name": "r²SCAN", "program": "The DFT code and BoltzTraP2 26.3.1", "known_error": "In our tests on 28 metals, its plasma frequencies missed the measured ones by 13% in the median and were mostly too high, most of all in the magnets Fe and FeSn, at 1.7 and 2.6 times the measured."}, "notes": ["BoltzTraP2 interpolated the bands from 2342 irreducible k-points. The sums over the Fermi surface are at 300 K, without spin–orbit coupling. The plasma frequency is Drude's, unscreened. All electrons are taken to have one mean free path λ, which isn't calculated. Correlations that make electrons heavier are left out.", "These are the figures of the magnetic order that is given, and can change much with that order.", "The remaining notes are on the crystal's structure and ground state.", "A non-collinear magnetic order, of which none was calculated, may be lower.", "r²SCAN can give a metal moments that are too large, or that the real one lacks, and can choose the wrong order.", "r²SCAN's large moments on Mn made several metals' volumes over 5% too large in our tests."], "values": {"plasma_frequency_eV": 1.35, "rms_fermi_velocity_1e5_m_per_s": 1.1, "resistivity_times_mean_free_path_1e-16_ohm_m2": 32.8, "lowest_plasma_frequency_eV": 1.1, "highest_plasma_frequency_eV": 1.49, "resistivity_times_mean_free_path_along_best_axis_1e-16_ohm_m2": 26.8, "resistivity_times_mean_free_path_along_worst_axis_1e-16_ohm_m2": 45.8}, "structure": {"cell": {"a": 4.976, "b": 4.981, "c": 8.506, "alpha": 73.84, "beta": 74.32, "gamma": 60.34}, "sites": [["Nb", "1a", 0, 0, 0], ["Nb", "1a", 0.1167, 0.1256, 0.6221], ["Nb", "1a", 0.5105, 0.4535, 0.4933], ["V", "1a", 0.6319, 0.5725, 0.1193], ["Mn", "1a", 0.0505, 0.5332, 0.3019], ["Mn", "1a", 0.0634, 0.5548, 0.8113], ["Mn", "1a", 0.0767, 0.0157, 0.3097], ["Mn", "1a", 0.3154, 0.2889, 0.0607], ["Mn", "1a", 0.5476, 0.5651, 0.8063], ["Mn", "1a", 0.5618, 0.0234, 0.3098], ["Mn", "1a", 0.575, 0.0449, 0.815], ["Mn", "1a", 0.8166, 0.7873, 0.5595]], "relaxed_in": "r²SCAN", "starting_structure": "a calculated one from the Alexandria database"}, "ground_state": {"method": "r²SCAN", "program": "dft", "energy_above_hull_meV_per_atom": 70, "magnetic_order": "antiferromagnetic"}, "notes_on_the_results": {"notes": ["The plasma frequency is 1.49 eV at 23° from [1−11], 1.42 at 21° from [111] and 1.10 at 26° from the normal to the bc plane, with a root mean square of 1.35. On their own k-mesh, these sums have 0.83 states per eV and atom at the Fermi level.", "The resistivity times λ is 26.8 × 10⁻¹⁶ Ω m² at 16° from [1−11], 31.0 at 18° from b and 45.8 at 30° from [10−1], with a harmonic mean of 32.8.", "The remaining notes are on the crystal's structure and ground state.", "The crystal's relaxation began in space group R3m with 12 atoms in the primitive cell, and didn't keep that symmetry."]}, "run_times": {"this_property": ["r²SCAN single point with band energies, 22 runs (24 atoms, 250 k-points, spin-polarised): from 2.0 min (bands at 155 k-points) to 7.4 min (bands at 221 k-points) on 16 vCPUs, summing to 80 min.", "BoltzTraP2, band interpolation and Boltzmann transport, 4 runs (24 atoms, 28 bands): from 5 s (121 irreducible k-points) to 30 s (2,342 irreducible k-points) on 4 vCPUs (AMD EPYC), summing to 47 s.", "Together these used 21 vCPU-hours."]}}